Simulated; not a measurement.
{"formula": "LiMg(SO4)F", "space_group": "P-1", "property": "band gap", "method": {"name": "HSE06, without phonons or spin–orbit coupling, but for the values that name the coupling", "program": "dft"}, "notes": ["HSE06's band edges were sought on its k-mesh, at points where the ground state's bands lie at or near their edges, and where its own levels pointed to a narrower gap. So a place that symmetry doesn't fix is usually taken from those bands, and is only rough.", "Coordinates of k are in the reciprocal axes of the conventional cell."], "values": {"band_gap_eV": 8.24, "gap_type": "indirect", "valence_top_at": "near k = (0.3, 0.16, −0.15)", "conduction_bottom_at": "Γ", "least_direct_gap_eV": 8.28, "least_direct_gap_at": "Γ", "band_gap_with_spin_orbit_eV": 8.24}, "structure": {"cell": {"a": 5.154, "b": 5.394, "c": 7.111, "alpha": 106.81, "beta": 107.69, "gamma": 97.52}, "sites": [["Li", "2i", 0.2632, 0.6335, 0.2786], ["Mg", "1a", 0, 0, 0], ["Mg", "1b", 0, 0, 0.5], ["S", "2i", 0.3285, 0.635, 0.749], ["O", "2i", 0.114, 0.6542, 0.8489], ["O", "2i", 0.2697, 0.7658, 0.5891], ["O", "2i", 0.3215, 0.3514, 0.6455], ["O", "2i", 0.3889, 0.2435, 0.0918], ["F", "2i", 0.1088, 0.9165, 0.2555]], "relaxed_in": "r²SCAN", "starting_structure": "a calculated one from the Alexandria database"}, "ground_state": {"method": "r²SCAN", "program": "dft", "energy_above_hull_meV_per_atom": 2, "band_gap_eV": 7.03, "magnetic_order": "none"}, "notes_on_the_results": {"notes": ["Spin–orbit coupling doesn't change the gap in r²SCAN on this structure, and so is taken not to change HSE06's."], "on_the_method": {"known_error": "In our tests on 19 crystals other than halides to which it gave over 6 eV, HSE06 missed the measured gap, mostly an edge of absorption, by 0.65 eV on average, and was usually too narrow."}}, "run_times": {"this_property": ["HSE06 single point with band energies (16 atoms, 36 k-points, bands at 7 k-points): 9 s on 16 vCPUs (AMD EPYC).", "r²SCAN+SOC single point with band energies (16 atoms, 60 k-points, with a search for the band edges over many further k-points): 8 s on 16 vCPUs (AMD EPYC).", "Together these used 4.5 vCPU-minutes.", "Of these, the runs added for a study of the band edges with spin–orbit coupling (methods run: r²SCAN+SOC) used 2.1 vCPU-minutes.", "A calculation may also rest on runs that weren't added for it."]}}